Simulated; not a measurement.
{"case": "Sb in place of As at the interface of Pt(001) on GaAs(001)", "method": "The results below are calculated by density functional theory, and not measured. Each follows the name of its functional. The learned potential PET-MAD relaxed 56 starting structures. From its lowest, r²SCAN in our DFT code (PAW, 500 eV, Gaussian smearing of 0.1 eV) relaxed 4 to 0.02 eV/Å on a shifted 3×3 k-mesh, and gave the listed sites' values on 5×5. The slab has a dipole correction. Its two ends are held, at the distance that PET-MAD's relaxation or else the clean cell gave, unless r²SCAN's stress across it was over 0.3 GPa and so reset that. HSE06, also in our DFT code, ran on the whole cell at r²SCAN's structures. Its value is its difference from r²SCAN on 2×2, added to r²SCAN's. Taking that on 2×2 with another shift instead moves the energies and shifts that are given by up to 0.04 eV. For 3 of HSE06's sites our DFT code warned that a state with a gap or unpaired electrons might lie lower, which wasn't pursued. Band edges are the bulk crystal's in the same functional, placed in the cell by the potential at its atoms. For the lower density, only each region's lowest site, and any undistorted rival of a distorted one, were relaxed again by r²SCAN in a wider cell, with spin where they had it and values on 3×3. The meshes leave a change of under about 0.03 eV between the densities unresolved. A site has spin only where a moment is given. Nothing has spin–orbit coupling.", "check_against_measurements": "Too few measurements were found to check this method on compounds: r²SCAN missed 5 measured shifts of the barrier, all but one by hydrogen at an unknown density, by 0.06 eV (root mean square), against 0.14 eV for guessing no change. At contacts on Si and Ge the same method failed its checks of both segregation energies and shifts. No measurement tested a segregation or partition energy at a contact on a compound, which site is lowest, the barriers themselves, or any value in HSE06 or at the lower density.", "numerical_checks": "In 24 cases at contacts, r²SCAN single points in VASP came within 0.08 eV of our DFT code's for one segregation energy each and any shift, and a finer k-mesh moved those by up to 0.04 eV. A longer search found no lower site for that energy but for a form of Se in Si that only a dense sheet can take. A slab thinner by a fifth moved four dopants' energies at one contact by up to 0.07 eV from the semiconductor's interior and 0.13 eV from the metal's.", "limits": "This is one ordered interface at 0 K, with one dopant atom in each cell. It has no steps, dislocations, vacancies, clusters or second phases, which can dominate a real sample, and nothing tests whether so much of the dopant would dissolve.", "interface": "Calculated figures here are r²SCAN's, unless another method is named. Pt (fcc, space group Fm-3m, with a = 3.94 Å before straining) is laid with its (001) face on GaAs(001), and its [1 0 0] direction along the semiconductor's [1 1 0]. The semiconductor has r²SCAN's own lattice, and the contact is strained to fit it, by +1.7% both along that direction and across it. That leaves it under a mean tension of 1.9 GPa, which a relaxed film lacks. That stress lowers a dopant's energy inside the contact by about 0.06 eV for each 5 Å³ that it adds, and does the opposite for one that shrinks the crystal. This orientation was picked because it fits a small cell, and needn't be the one in which a real film grows. The GaAs ends in a plane of 4 Ga. The next plane has 8 Pt, and the one over it 8 Pt. The bonds from the semiconductor to the contact, up to 1.2 times the sum of the covalent radii, are 16 Ga–Pt of 2.54 to 2.59 Å and 2 As–Pt of 2.69 Å. The slab has 30 Å of the semiconductor under 16 Å of the contact. The contact's far face is held on the strained crystal's sites, and is bare. The clean slab is calculated without spin, though r²SCAN would give the contact moments of up to 0.4 μB an atom, which the real metal lacks. Hydrogen closes 6 of the 8 bonds of the semiconductor's far face, and lone pairs fill the rest. The learned potential PET-MAD searched over where each crystal ends and how the two lie, with single atoms of Pt added or removed, and r²SCAN relaxed 10 of its lowest structures. The lowest of those was taken, with chemical potentials in the middle of their range. Short anneals with that potential then found no lower arrangement of the same atoms. The search may have missed a lower structure, and kept only abrupt ones, so any mixing or further reaction of the two crystals is left out. The structure wasn't compared with a measured one.", "definitions": "The segregation energy is that of the cell with Sb on the lowest site found at the interface, less that with it on the lowest found in one side's interior, both in place of As. It is negative where the dopant prefers the interface, which reaches from about 5.3 Å under the boundary to 3.7 Å over it. The boundary is the height at which GaAs, below, meets Pt. The energies in sites count from that lowest site at the interface. Every cell is neutral and has one dopant, so in an interior too the dopants form a sheet. Its carriers can pass to the other side, 1 to 2 nm away, so that reference isn't a bulk crystal's at a set Fermi level. The shift is the doped cell's barrier for electrons less the clean cell's, from the electrostatic potential at the deep atoms of each side, so that it includes any band bending in the first 1 to 2 nm. The barrier for holes changes by as much the other way. A barrier lies between the Fermi level and a band edge of bulk GaAs, and is negative where the Fermi level is in that band. It wasn't tried in place of Ga or Pt or as an interstitial, where it may lie lower.", "warnings": ["HSE06 had a coarse k-mesh here, on which other contacts' shifts were up to about 0.1 eV off."], "dopant_density_in_1e14_per_cm2": 1.56, "segregation_energy_eV": {"from the interior of GaAs": {"r2SCAN": -0.33, "HSE06": -0.36}}, "electron_barrier_shift_eV": {"r2SCAN": 0.05, "HSE06": 0.06}, "lowest_site_at_the_interface": {"relaxed_in": "r2SCAN", "place": "the second atomic layer of GaAs", "sort": "in place of As", "height_over_the_boundary_A": -2.1, "neighbours": "4 Ga at 2.64 to 2.68 Å and 1 Pt at 2.77 Å", "replaces_atom": 81}, "barriers_eV": {"r2SCAN": {"clean": {"for electrons": 0.59, "for holes": 0.37}, "doped": {"for electrons": 0.64, "for holes": 0.32}}, "HSE06": {"clean": {"for electrons": 0.84, "for holes": 0.51}, "doped": {"for electrons": 0.9, "for holes": 0.45}}}, "at_a_lower_density_in_r2SCAN": {"dopant_density_in_1e14_per_cm2": 0.78, "segregation_energy_eV": {"from the interior of GaAs": -0.21}, "electron_barrier_shift_eV": 0.08, "neighbours_at_the_interface": "4 Ga at 2.64 to 2.68 Å and 1 Pt at 2.76 Å"}, "sites": [{"relaxed_in": "r2SCAN", "place": "the interior of GaAs", "sort": "in place of As", "height_over_the_boundary_A": -16.4, "neighbours": "4 Ga at 2.58 Å", "replaces_atom": 38, "counts_as_the_interface": false, "energy_eV": {"r2SCAN": 0.33, "HSE06": 0.36}}, {"relaxed_in": "r2SCAN", "place": "the eighth atomic layer of GaAs", "sort": "in place of As", "height_over_the_boundary_A": -10.7, "neighbours": "4 Ga at 2.58 to 2.59 Å", "replaces_atom": 42, "counts_as_the_interface": false, "energy_eV": {"r2SCAN": 0.33}}, {"relaxed_in": "r2SCAN", "place": "the fourth atomic layer of GaAs", "sort": "in place of As", "height_over_the_boundary_A": -5.1, "neighbours": "4 Ga at 2.57 to 2.61 Å", "replaces_atom": 79, "counts_as_the_interface": true, "energy_eV": {"r2SCAN": 0.29, "HSE06": 0.31}, "electron_barrier_shift_eV": {"r2SCAN": -0.01, "HSE06": -0.01}}, {"relaxed_in": "r2SCAN", "place": "the second atomic layer of GaAs", "sort": "in place of As", "height_over_the_boundary_A": -2.1, "neighbours": "4 Ga at 2.64 to 2.68 Å and 1 Pt at 2.77 Å", "replaces_atom": 81, "counts_as_the_interface": true, "energy_eV": {"r2SCAN": 0.0, "HSE06": 0.0}, "electron_barrier_shift_eV": {"r2SCAN": 0.05, "HSE06": 0.06}}], "change_in_an_electrons_potential_energy": {"about": "In r²SCAN, with the dopant on that lowest site: the median over the other atoms in slices of 4 Å, against the deep atoms of GaAs.", "height_over_the_boundary_A": [-30, -26, -22, -18, -14, -10, -7, -2, 2, 6, 9, 13, 16], "eV": [0.0, 0.0, 0.0, 0.0, 0.0, 0.0, -0.01, 0.03, -0.04, -0.04, -0.05, -0.04, -0.05]}, "structures": {"about": "Cartesian positions in Å, both relaxed in r²SCAN. The doped one has the lowest site at the interface, and began from PET-MAD's relaxed structure. Atoms count from 1.", "cell": [[8.0141, 0.0, 0.0], [0.0, 8.0141, 0.0], [0.0, 0.0, 60.8403]], "boundary_z": 38.16, "held_atoms": [1, 2, 8, 9, 15, 16, 22, 23, 29, 30, 31, 32, 33, 34, 123, 124, 129, 130, 135, 136, 141, 142, 147, 148, 153, 154, 159, 160, 165, 166], "clean": ["As 1.995 0.055 7.341", "Ga 4.171 4.026 8.948", "As 3.997 6.024 10.361", "Ga 6.001 1.984 11.778", "As 6.001 4.008 13.180", "Ga -0.001 0.003 14.614", "As 8.004 2.006 16.031", "As 1.994 3.874 7.729", "Ga 3.824 0.018 8.948", "As 3.997 2.017 10.360", "Ga 6.001 6.032 11.780", "As 6.001 0.002 13.211", "Ga 7.995 4.010 14.614", "As 8.004 6.013 16.031", "As 6.002 7.880 7.730", "Ga 7.831 4.026 8.948", "As 8.005 6.025 10.361", "Ga 1.994 2.025 11.780", "As 1.994 4.009 13.212", "Ga 3.989 0.003 14.614", "As 3.998 2.006 16.031", "As 6.001 4.060 7.341", "Ga 0.165 0.019 8.948", "As 8.005 2.018 10.361", "Ga 1.994 5.991 11.779", "As 1.994 0.001 13.181", "Ga 4.007 4.010 14.614", "As 3.998 6.013 16.031", "H 1.994 6.561 7.213", "H 1.994 4.654 6.445", "H 1.993 2.507 7.095", "H 6.002 6.513 7.095", "H 6.001 0.646 6.446", "H 6.001 2.552 7.217", "Ga 1.994 6.011 17.447", "As 1.994 0.003 18.863", "Ga 3.996 4.010 20.285", "As 3.994 6.013 21.703", "Ga 6.001 2.006 23.114", "As 6.001 4.010 24.529", "Ga 7.995 0.003 25.956", "As 7.990 2.006 27.374", "Ga 1.994 6.013 28.763", "As 1.994 0.003 30.169", "Ga 3.955 4.010 31.629", "Ga 1.994 2.009 17.448", "As 1.994 4.010 18.867", "Ga 3.994 0.003 20.285", "As 3.994 2.006 21.702", "Ga 6.001 6.014 23.114", "As 6.001 0.003 24.530", "Ga 7.995 4.010 25.956", "As 7.990 6.013 27.374", "Ga 1.994 2.006 28.763", "As 1.994 4.010 30.169", "Ga 3.955 0.003 31.629", "Ga 6.001 6.016 17.451", "As 6.001 0.003 18.871", "Ga 8.005 4.010 20.285", "As 8.007 6.013 21.703", "Ga 1.994 2.007 23.127", "As 1.994 4.010 24.548", "Ga 4.006 0.003 25.956", "As 4.012 2.006 27.374", "Ga 6.001 6.013 28.821", "As 6.001 0.003 30.251", "Ga 0.032 4.010 31.629", "Ga 6.001 2.004 17.450", "As 6.001 4.010 18.867", "Ga 8.007 0.003 20.285", "As 8.007 2.006 21.702", "Ga 1.994 6.013 23.127", "As 1.994 0.003 24.547", "Ga 4.006 4.010 25.956", "As 4.012 6.013 27.374", "Ga 6.001 2.006 28.821", "As 6.001 4.010 30.251", "Ga 0.032 0.003 31.629", "As 3.927 6.013 33.047", "Ga 6.000 2.006 34.329", "As 6.000 4.010 35.696", "Ga 7.819 0.003 37.338", "Pt 7.984 2.006 38.904", "Pt 6.000 2.006 40.954", "Pt 3.981 2.006 42.836", "Pt 3.919 0.003 40.898", "Pt 1.993 0.003 42.835", "Pt 1.993 0.002 38.725", "As 3.927 2.006 33.047", "Ga 6.000 6.013 34.329", "As 6.000 0.003 35.696", "Ga 7.819 4.010 37.338", "Pt 7.983 6.014 38.904", "Pt 6.000 6.013 40.954", "Pt 3.981 6.014 42.836", "Pt 3.919 4.010 40.898", "Pt 1.993 4.010 42.835", "Pt 1.993 4.011 38.725", "As 0.059 6.013 33.047", "Ga 1.993 2.006 34.605", "As 1.993 4.010 36.041", "Ga 4.181 0.003 37.338", "Pt 4.016 2.006 38.904", "Pt 1.993 2.006 40.847", "Pt 0.005 2.006 42.836", "Pt 0.067 0.003 40.898", "Pt 6.000 0.003 42.812", "Pt 6.000 0.003 39.110", "As 0.059 2.006 33.047", "Ga 1.993 6.013 34.606", "As 1.993 0.003 36.041", "Ga 4.181 4.010 37.338", "Pt 4.017 6.013 38.904", "Pt 1.993 6.013 40.847", "Pt 0.005 6.014 42.836", "Pt 0.067 4.010 40.898", "Pt 6.000 4.010 42.812", "Pt 6.000 4.010 39.110", "Pt 6.000 2.006 44.730", "Pt 4.005 2.006 46.669", "Pt 1.993 2.007 48.607", "Pt 8.002 2.007 50.527", "Pt 6.000 2.006 52.421", "Pt 3.997 2.006 54.340", "Pt 3.995 0.003 44.751", "Pt 1.993 0.003 46.679", "Pt 8.006 0.003 48.605", "Pt 6.000 0.003 50.523", "Pt 3.996 0.003 52.421", "Pt 1.993 0.003 54.340", "Pt 6.000 6.014 44.730", "Pt 4.005 6.014 46.669", "Pt 1.993 6.014 48.607", "Pt 8.002 6.014 50.527", "Pt 6.000 6.014 52.421", "Pt 3.997 6.014 54.340", "Pt 3.995 4.010 44.751", "Pt 1.993 4.010 46.679", "Pt 8.006 4.010 48.605", "Pt 6.000 4.010 50.523", "Pt 3.996 4.010 52.421", "Pt 1.993 4.010 54.340", "Pt 1.993 2.006 44.754", "Pt 7.995 2.006 46.669", "Pt 6.000 2.007 48.611", "Pt 3.997 2.007 50.527", "Pt 1.993 2.006 52.421", "Pt 8.004 2.006 54.340", "Pt 8.005 0.003 44.751", "Pt 6.000 0.003 46.675", "Pt 3.994 0.003 48.605", "Pt 1.993 0.003 50.526", "Pt 8.004 0.003 52.421", "Pt 6.000 0.003 54.340", "Pt 1.993 6.014 44.754", "Pt 7.995 6.014 46.669", "Pt 6.000 6.014 48.611", "Pt 3.997 6.014 50.527", "Pt 1.993 6.014 52.421", "Pt 8.004 6.014 54.340", "Pt 8.005 4.010 44.751", "Pt 6.000 4.010 46.675", "Pt 3.994 4.010 48.605", "Pt 1.993 4.010 50.526", "Pt 8.004 4.010 52.421", "Pt 6.000 4.010 54.340"], "doped": ["As 1.995 0.055 7.175", "Ga 4.171 4.026 8.781", "As 3.997 6.024 10.195", "Ga 6.001 1.981 11.613", "As 6.001 4.004 13.017", "Ga -0.001 -0.003 14.451", "As 8.004 2.000 15.869", "As 1.994 3.874 7.563", "Ga 3.824 0.018 8.781", "As 3.997 2.017 10.195", "Ga 6.001 6.028 11.615", "As 6.001 -0.002 13.048", "Ga 7.995 4.004 14.450", "As 8.004 6.007 15.869", "As 6.002 7.880 7.563", "Ga 7.831 4.026 8.781", "As 8.004 6.024 10.195", "Ga 1.994 2.021 11.615", "As 1.994 4.005 13.047", "Ga 3.988 -0.003 14.451", "As 3.997 2.000 15.869", "As 6.001 4.060 7.175", "Ga 0.165 0.019 8.781", "As 8.004 2.017 10.195", "Ga 1.994 5.988 11.614", "As 1.994 -0.003 13.017", "Ga 4.006 4.004 14.450", "As 3.997 6.007 15.869", "H 1.994 6.561 7.047", "H 1.994 4.654 6.279", "H 1.993 2.507 6.928", "H 6.002 6.513 6.929", "H 6.001 0.646 6.279", "H 6.001 2.552 7.051", "Ga 1.993 6.003 17.288", "As 1.993 -0.005 18.704", "Ga 3.998 4.001 20.126", "As 3.997 6.005 21.544", "Ga 6.000 1.996 22.964", "As 6.000 4.001 24.381", "Ga 8.004 -0.006 25.803", "As 8.005 2.000 27.219", "Ga 1.993 6.000 28.642", "As 1.993 -0.006 30.055", "Ga 4.001 4.002 31.489", "Ga 1.993 2.001 17.288", "As 1.993 4.002 18.709", "Ga 3.996 -0.006 20.125", "As 3.997 1.997 21.544", "Ga 6.000 6.005 22.964", "As 6.000 -0.006 24.385", "Ga 8.005 4.001 25.798", "As 8.005 6.002 27.219", "Ga 1.993 2.002 28.642", "As 1.993 4.001 30.070", "Ga 4.004 -0.005 31.464", "Ga 6.000 6.008 17.288", "As 6.000 -0.005 18.708", "Ga 8.002 4.001 20.126", "As 8.003 6.005 21.544", "Ga 1.993 1.997 22.962", "As 1.993 4.001 24.378", "Ga 3.995 -0.006 25.803", "As 3.994 2.000 27.219", "Ga 6.000 6.000 28.634", "As 5.999 -0.005 30.040", "Ga -0.016 4.002 31.489", "Ga 6.000 1.996 17.287", "As 6.000 4.002 18.705", "Ga 8.004 -0.006 20.125", "As 8.003 1.997 21.544", "Ga 1.993 6.005 22.962", "As 1.993 -0.006 24.382", "Ga 3.995 4.001 25.797", "As 3.994 6.002 27.219", "Ga 6.000 2.003 28.634", "As 6.000 4.002 30.061", "Ga -0.019 -0.005 31.464", "As 4.004 6.017 32.895", "Ga 5.999 1.906 34.328", "Sb 6.000 4.004 35.926", "Ga 7.997 -0.001 37.297", "Pt 8.008 1.985 38.897", "Pt 6.000 2.032 40.886", "Pt 4.005 2.010 42.845", "Pt 4.004 0.000 40.927", "Pt 1.993 0.000 42.833", "Pt 1.993 0.000 38.977", "As 4.003 1.988 32.896", "Ga 6.000 6.100 34.326", "As 6.000 -0.004 35.789", "Ga 8.268 4.007 37.359", "Pt 8.007 6.029 38.897", "Pt 6.000 5.983 40.886", "Pt 4.005 6.005 42.845", "Pt 4.074 4.007 40.890", "Pt 1.993 4.007 42.803", "Pt 1.993 4.006 39.147", "As -0.018 6.017 32.895", "Ga 1.991 1.958 34.309", "As 1.992 4.004 35.625", "Ga 4.003 -0.001 37.297", "Pt 3.993 1.986 38.897", "Pt 1.993 1.982 40.939", "Pt -0.019 2.010 42.845", "Pt -0.018 0.000 40.927", "Pt 6.000 0.001 42.829", "Pt 6.000 0.000 39.008", "As -0.019 1.987 32.895", "Ga 1.993 6.048 34.308", "As 1.993 -0.004 35.782", "Ga 3.730 4.007 37.358", "Pt 3.993 6.028 38.897", "Pt 1.993 6.032 40.938", "Pt -0.019 6.005 42.845", "Pt -0.088 4.007 40.890", "Pt 6.000 4.008 42.840", "Pt 6.000 4.007 38.692", "Pt 6.000 2.009 44.753", "Pt 3.991 2.002 46.672", "Pt 1.993 2.005 48.612", "Pt 8.005 2.005 50.529", "Pt 6.000 2.007 52.421", "Pt 3.997 2.007 54.340", "Pt 3.998 0.001 44.752", "Pt 1.993 0.002 46.678", "Pt 8.002 0.002 48.607", "Pt 6.000 0.003 50.525", "Pt 3.996 0.003 52.421", "Pt 1.993 0.003 54.340", "Pt 6.000 6.007 44.753", "Pt 3.991 6.015 46.672", "Pt 1.993 6.014 48.612", "Pt 8.005 6.014 50.529", "Pt 6.000 6.014 52.421", "Pt 3.997 6.014 54.340", "Pt 3.994 4.008 44.758", "Pt 1.993 4.009 46.682", "Pt 8.000 4.009 48.608", "Pt 6.000 4.010 50.530", "Pt 3.996 4.010 52.421", "Pt 1.993 4.010 54.340", "Pt 1.993 2.010 44.738", "Pt 8.009 2.002 46.672", "Pt 6.000 2.008 48.610", "Pt 3.995 2.005 50.529", "Pt 1.993 2.007 52.421", "Pt 8.004 2.007 54.340", "Pt 8.003 0.001 44.752", "Pt 6.000 0.001 46.679", "Pt 3.998 0.002 48.607", "Pt 1.993 0.003 50.527", "Pt 8.004 0.003 52.421", "Pt 6.000 0.003 54.340", "Pt 1.993 6.006 44.738", "Pt 8.009 6.015 46.672", "Pt 6.000 6.010 48.610", "Pt 3.995 6.014 50.529", "Pt 1.993 6.014 52.421", "Pt 8.004 6.014 54.340", "Pt 8.006 4.008 44.758", "Pt 6.000 4.008 46.682", "Pt 4.000 4.009 48.608", "Pt 1.993 4.010 50.523", "Pt 8.004 4.010 52.421", "Pt 6.000 4.010 54.340"]}, "run_times": ["r²SCAN relaxation in our DFT code, 8 runs (166 atoms): 381 to 793 s each on 16 vCPUs (AMD EPYC).", "search of the dopant's sites with the learned potential PET-MAD (166 atoms): 239 s on 16 vCPUs (AMD EPYC).", "r²SCAN single point in our DFT code, 10 runs (166 to 332 atoms): 371 to 1,766 s each on 32 vCPUs (AMD EPYC).", "HSE06 single point in our DFT code, 4 runs (166 atoms): 444 to 561 s each on 32 vCPUs (AMD EPYC).", "r²SCAN single point in our DFT code, 8 runs (166 atoms): 150 to 202 s each on 16 vCPUs (AMD EPYC).", "run in our DFT code that needed a larger machine, 5 runs (166 to 332 atoms): 637 to 1,128 s each on 32 vCPUs (AMD EPYC).", "run in our DFT code that needed a larger machine (166 atoms): 490 s on 60 vCPUs (AMD EPYC).", "HSE06 single point in our DFT code, 4 runs (166 atoms): 538 to 794 s each on 60 vCPUs (AMD EPYC, Intel Xeon).", "r²SCAN relaxation in our DFT code, 3 runs (332 atoms): 739 to 1,284 s each on 32 vCPUs (AMD EPYC).", "r²SCAN single point in our DFT code (332 atoms): 812 s on 60 vCPUs (Intel Xeon).", "r²SCAN band edges of a bulk crystal in our DFT code, 2 runs (2 atoms): 5 to 7 s each on 16 vCPUs (AMD EPYC).", "HSE06 band edges of a bulk crystal in our DFT code (2 atoms): 8 s on 16 vCPUs (AMD EPYC)."]}